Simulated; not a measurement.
{"formula": "Rb3PbCl5", "space_group": "Pnma", "property": "lattice thermal conductivity", "of": {"temperature_K": 600}, "method": {"name": "the phonons' Boltzmann equation with three-phonon, four-phonon and isotope scattering, and wave-like tunnelling between branches, on forces from r²SCAN+rVV10", "program": "The DFT code, phono3py 4.13 and FourPhonon 1.3, with our own scripts for the force constants", "known_error": "In our tests near 300 K, some in PBEsol, crystals that were too anharmonic for this method or had imaginary modes came out at 0.3 to 4 times the measured value."}, "notes": ["An element's sites are numbered in the order in which the structure lists them.", "Wavevectors q are in the reciprocal axes of the conventional cell.", "The vibrations are calculated without spin–orbit coupling, which can shift them with such heavy atoms.", "The remaining notes are on the crystal's structure and ground state.", "Without spin–orbit coupling, the gap in r²SCAN+rVV10 of a halide of Tl or Pb is typically about 10% too narrow.", "With spin–orbit coupling a gap in r²SCAN+rVV10 is usually too narrow, so it needn't be nearer the real one than the gap without."], "caution": "Some of these results are doubtful; see the notes after them.", "values": {"conductivity_W_per_m_K": null}, "structure": {"cell": {"a": 8.517, "b": 15.721, "c": 8.269}, "sites": [["Rb", "4c", 0.0817, 0.25, 0.1392], ["Rb", "8d", 0.2397, 0.0466, 0.4695], ["Pb", "4c", 0.425, 0.25, 0.8552], ["Cl", "4c", 0.2256, 0.25, 0.521], ["Cl", "8d", 0.0549, 0.1152, 0.8228], ["Cl", "8d", 0.1089, 0.6238, 0.6301]], "relaxed_in": "r²SCAN+rVV10", "starting_structure": "a measured one from the Crystallography Open Database"}, "ground_state": {"method": "r²SCAN+rVV10", "program": "dft", "energy_above_hull_meV_per_atom": 0, "magnetic_order": "none"}, "notes_on_the_results": {"notes": ["The conductivity isn't settled, since in displacements as large as thermal motion's at 600 K the cubic forces are 43.9% of the harmonic ones, and we trust force constants of the lattice at rest only up to 30%. The fitted force constants give no imaginary phonon.", "Its phonons' widths are on average 21.0% of their frequencies, counting none as over 100%, where we trust this perturbation theory only up to 8%. The solution itself came to 0.29 W/(m K), as a mean over directions. That and the figures below may be far off, and count as no values. In our tests, crystals that were too anharmonic mostly came out at 0.4 to 0.9 times their measured conductivities, but CuI at 4 times. The force constants were fitted to the forces in 40 randomly displaced supercells, with Born charges found by perturbation theory with r²SCAN.", "By direction, the solution came to 0.27 W/(m K) along a, 0.31 along b and 0.30 along c.", "The heat capacity is 1.34 MJ/(m³ K). In displacements as large as classical thermal motion's, the cubic forces are 44% of the harmonic ones. The strongest bonds set that figure, which says little of a loosely held atom. Over all the modes, most of which carry little heat, the phonons' widths are on average 21.0% of their frequencies. Four-phonon collisions make 23% of the scattering of those that carry the heat.", "Half of the heat is carried by phonons below 23 cm⁻¹, and nine tenths below 69, in a spectrum that reaches 224. Half is carried by free paths of over 4.1 nm, in modes that hold 0.52% of the heat capacity. Half is carried by phonons that are faster than 1.4 km/s, and half by those that live longer than 2.5 ps. These medians follow whichever modes still carry the heat, so more scattering can raise them.", "By frequency, in steps of 20 cm⁻¹ from zero, the shares of the heat are 42, 38, 8, 5, 2 and 1%, with 5% above 120. By branch, counted from the lowest at each wavevector, the first 6 carry 22, 22, 14, 6, 11 and 2%, and the other 102 together 23%.", "These are the 8 modes with the largest shares of the heat on this mesh of 147 wavevectors, each with its number of equivalent wavevectors, its frequency, speed and lifetime, and their joint share: branch 3 at q = (0, 0, 1/7), ×2, 17 cm⁻¹, 2.8 km/s, 7.4 ps, 5.3%; branch 3 at q = (1/7, 0, 0), ×2, 15 cm⁻¹, 2.6 km/s, 7.5 ps, 4.4%; branch 5 at q = (0, 1/3, 0), ×2, 24 cm⁻¹, 2.7 km/s, 4.2 ps, 3.9%; branch 5 at q = (0, 1/3, 1/7), ×4, 28 cm⁻¹, 2.6 km/s, 2.4 ps, 3.0%; branch 2 at q = (1/7, 0, 0), ×2, 10 cm⁻¹, 1.8 km/s, 11 ps, 2.9%; branch 1 at q = (1/7, 0, 1/7), ×4, 11 cm⁻¹, 1.4 km/s, 8.9 ps, 2.7%; branch 2 at q = (0, 0, 1/7), ×2, 10 cm⁻¹, 1.7 km/s, 8.9 ps, 2.4%; branch 4 at q = (1/7, 0, 1/7), ×4, 24 cm⁻¹, 2.4 km/s, 2.6 ps, 2.4%. The modes nearest Γ also stand for the longer waves that the mesh misses, so their shares, and those of the lowest frequencies, depend on the mesh. The four-phonon rates are sampled at random, so the lifetime and share of a mode that is scattered mostly that way can be far off.", "It would be 10% higher without four-phonon scattering, the same with one isotope of each element, and the same by relaxation times. Tunnelling between modes gives 68% of it, or 0.20 W/(m K), which is left out of the shares of the heat above. Our own correction for the longest sound waves, which phono3py's mesh samples poorly, gives 6% of the conductivity. In grains of 100 nm, whose walls scatter every phonon, it is 0.29 W/(m K), or 100% as much. That includes 0.20 W/(m K) of tunnelling, which was calculated again with the walls' scattering added to the modes' widths. Of the heat in those grains, tunnelling aside, half is carried below 23 cm⁻¹ and nine tenths below 73, and the lowest three branches carry 57%. With tunnelling, the conductivity within such a grain is 0.27 W/(m K) along a, 0.30 along b and 0.29 along c. Tunnelling isn't calculated again for the mean values without four-phonon scattering and with one isotope of each element, but is held at 0.20 W/(m K).", "By the fitted force constants, the lowest optical mode at Γ is 19 cm⁻¹, moving the atoms mostly along a, with 40% of its kinetic energy on Rb (25% on Rb2 and 16% on Rb1), 31% on Cl (15% on Cl2 and 11% on Cl3) and 29% on Pb; and the lowest mode of the waves that double the cell, at q = (0, 1/2, 0), is 14 cm⁻¹, moving the atoms mostly along a, with 39% of its kinetic energy on Rb (26% on Rb2 and 14% on Rb1), 32% on Pb and 28% on Cl (13% on Cl2 and 10% on Cl3). Under 40 cm⁻¹ the fit can be off by tens of cm⁻¹, and can hide a weak instability. A mode can be low because its atoms are heavy, so these shares needn't show which atom is held most loosely.", "At 600 K its phonons are strongly damped. Heat then also shifts their frequencies, which is left out, and can change the value by a third or more.", "A separate calculation of its harmonic spectrum, by frozen waves, found no imaginary mode at its own wavevectors.", "The remaining notes are on the crystal's structure and ground state.", "The ground state's band edges weren't searched for again with spin–orbit coupling, so its gap with that may be too wide."]}, "run_times": {"this_property": ["Drawing of randomly displaced supercells: 3 s on 4 vCPUs (AMD EPYC).", "r²SCAN+rVV10 single point, 44 runs: from 7 s (108 atoms, 1 k-point) to 50 s (180 atoms, 2 k-points) on 16 vCPUs, summing to 16 min.", "r²SCAN DFPT permittivity and Born charges with their ground state (36 atoms, 8 k-points, further k-points of its own for the field's response): 46 s on 16 vCPUs (AMD EPYC).", "phono3py and FourPhonon, phonon Boltzmann transport with three-phonon scattering and randomly sampled four-phonon processes, after a fit of force constants to given forces (36 atoms, 147 three-phonon q-points): 12 min on 16 vCPUs (AMD EPYC).", "Together these used 7.7 vCPU-hours."]}}